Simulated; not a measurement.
{"formula": "TiRh3", "space_group": "Pm-3m", "property": "sound speeds, the Debye temperature, and rough estimates of the thermal conductivity", "method": {"name": "Christoffel's equation for sound, starting from the crystal as relaxed in BLYP", "program": "dft", "run_in": "BLYP", "by_quantity": ["Debye temperature, longitudinal speed of sound, transverse speed of sound: BLYP, from the elastic constants"], "in_general": "The elastic constants, from strained cells in the ground state's own method, give the speeds and the Debye temperature. Cahill's model gives the conductivity of a glass, and Slack's formula a rough one for the crystal, with no scattering calculated and the anharmonicity guessed from Poisson's ratio. In our test on 51 measured crystals, with r²SCAN's elastic constants, Slack's was typically off by a factor of 2.6, either way. The ground state's own program gives the stresses. Our own scripts fit the elastic constants to them, and apply the published formulas."}, "structure": {"cell": {"a": 3.908}, "sites": [["Ti", "1a", 0, 0, 0], ["Rh", "3c", 0, 0.5, 0.5]], "relaxed_in": "BLYP", "starting_structure": "a measured one from the Crystallography Open Database"}, "values": {"longitudinal_sound_speed_of_a_polycrystal_in_km/s": 5.92, "shear_sound_speed_of_a_polycrystal_in_km/s": 3.32, "Debye_mean_of_the_sound_speeds_in_km/s": 3.67, "highest_sound_speed_in_any_direction_in_km/s": 6.22, "lowest_sound_speed_in_any_direction_in_km/s": 2.81, "acoustic_impedance_of_a_polycrystal_in_MRayl": 58.7, "Debye_temperature_from_the_elastic_constants_in_K": 444, "least_lattice_thermal_conductivity_at_300_K_by_Cahill's_model_in_W/(m_K)": 1.0, "lattice_thermal_conductivity_at_300_K_by_Slack's_formula_in_W/(m_K)": null}, "notes_on_the_results": {"notes": ["Sound, from the elastic constants by the DFT code's BLYP: in a polycrystal 5.92 km/s lengthwise and 3.32 in shear, from a bulk modulus of 202 GPa, a shear modulus of 109 GPa and a density of 9.92 g/cm³. Its acoustic impedance is 58.7 MRayl.", "The three waves' speeds in km/s are 5.55, 3.72 and 3.72 along a. Over all directions they range from 2.81 to 6.22.", "Debye temperature: 444 K, from a mean speed of 3.67 km/s, which is over the single crystal's directions and weights the slowest waves most.", "Cahill's model gives 1.00 W/(m K) at 300 K for the conductivity that its lattice would have as a glass, which is roughly the least that it could have.", "In BLYP it is a metal, whose electrons carry and scatter heat, so Slack's estimate is left out."]}, "run_times": {"this_calculation": ["BLYP relaxation in a fixed cell for the elastic constants, 2 runs (4 atoms, 19×19×19 k-mesh, 1 step): 9 s each on 16 vCPUs (AMD EPYC)."]}}